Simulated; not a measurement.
{"formula": "Ni2PdTe6", "space_group": "P-31m", "property": "plasma frequency and Fermi velocity", "method": {"name": "r²SCAN+rVV10", "program": "The DFT code and BoltzTraP2 26.3.1", "known_error": "In our tests on 28 metals, its plasma frequencies missed the measured ones by 13% in the median and were mostly too high, most of all in the magnets Fe and FeSn, at 1.7 and 2.6 times the measured."}, "notes": ["BoltzTraP2 interpolated the bands from 6346 irreducible k-points. The sums over the Fermi surface are at 300 K, without spin–orbit coupling. The plasma frequency is Drude's, unscreened. All electrons are taken to have one mean free path λ, which isn't calculated. Correlations that make electrons heavier are left out."], "values": {"plasma_frequency_eV": 4.24, "rms_fermi_velocity_1e5_m_per_s": 5.67, "resistivity_times_mean_free_path_1e-16_ohm_m2": 17.1, "lowest_plasma_frequency_eV": 4.23, "highest_plasma_frequency_eV": 4.26, "resistivity_times_mean_free_path_along_best_axis_1e-16_ohm_m2": 16.4, "resistivity_times_mean_free_path_along_worst_axis_1e-16_ohm_m2": 17.5}, "structure": {"cell": {"a": 6.795, "c": 5.241}, "sites": [["Ni", "2c", "1/3", "2/3", 0], ["Pd", "1a", 0, 0, 0], ["Te", "6k", 0.3462, 0, 0.2519]], "relaxed_in": "r²SCAN+rVV10", "starting_structure": "a calculated one from the Alexandria database"}, "ground_state": {"method": "r²SCAN+rVV10", "program": "dft", "energy_above_hull_meV_per_atom": 4, "magnetic_order": "none"}, "notes_on_the_results": {"notes": ["The plasma frequency is 4.23 eV in the ab plane and 4.26 along c, with a root mean square of 4.24. On their own k-mesh, these sums have 0.50 states per eV and atom at the Fermi level.", "The resistivity times λ is 17.5 × 10⁻¹⁶ Ω m² in the ab plane and 16.4 along c, with a harmonic mean of 17.1."]}, "run_times": {"this_property": ["r²SCAN+rVV10 single point with band energies, 16 runs (9 atoms, 288 k-points): from 8 s (bands at 56 k-points) to 36 s (bands at 1,270 k-points) on 16 vCPUs (AMD EPYC), summing to 6.5 min.", "BoltzTraP2, band interpolation and Boltzmann transport, 5 runs (9 atoms): from 6 s (7 bands, 368 irreducible k-points) to 34 s (7 bands, 2,387 irreducible k-points) on 4 vCPUs (AMD EPYC), summing to 63 s.", "BoltzTraP2, band interpolation and Boltzmann transport (9 atoms, 7 bands, 6,346 irreducible k-points): 3.2 min on 32 vCPUs (AMD EPYC).", "Together these used 3.5 vCPU-hours."]}}